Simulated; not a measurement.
{"material": "PbSnO₃/CaZrO₃ on SrSn₀.₅Ti₀.₅O₃(001)", "family": "junctions of perovskite oxides", "design": {"substrate": "SrSn0.5Ti0.5O3", "face": "001", "first": "PbSnO3", "second": "CaZrO3"}, "junction": "PbSnO₃/CaZrO₃ on SrSn₀.₅Ti₀.₅O₃(001)", "structure": "perovskite", "substrate": "SrSn₀.₅Ti₀.₅O₃", "face": "(001)", "method": {"program": "dft", "version": "0.2.0 for most permittivities and relaxations of superlattices", "settings": "PAW at 520 eV. Each layer is relaxed in r²SCAN as a strained bulk crystal. Its band edges are those of a dielectric-dependent hybrid, which is PBE0 with its share of exact exchange set once to the inverse of the layer's electronic permittivity in r²SCAN. r²SCAN adds the shifts from a finer k-mesh and from spin–orbit coupling. The potentials at the atoms of an r²SCAN superlattice line up the two layers, whose middles are held while the interfaces relax, and the barriers are the mean of its two interfaces'."}, "check_against_measurements": {"summary": "The barrier for holes was compared with five measured junctions (Schafranek et al., 2011; Treske et al., 2015; Baniecki et al., 2017; Kim et al., 2019; Hoffmann et al., 2026), which are too few for a verdict. Two of the five are photoemission values that their authors think 0.3 and 0.4 eV too small, and two more junctions were left out since laboratories disagree. Its mean error was 0.58 eV in a value, more than the measured values' mean size of 0.34 eV, and 0.43 eV in a change between two junctions, which beats predicting no change (0.73 eV) only through one of the five. Two barriers calculated as 1.1 eV were measured as 0.16 and 0.30 eV, and one calculated as −0.54 eV as 0.15 eV. HSE06, which hadn't been chosen beforehand, did better on the same five, with 0.37 eV in a value and 0.16 eV in a change. The barrier for electrons did worse than predicting no change, with a mean error of 1.2 eV on six junctions, whose values were derived from valence offsets and gaps, or from tunnelling fits that their authors call underestimates (Kim et al., 2017 and 2019; Cho et al., 2021). Alloys and the gaps are unchecked.", "properties": {"barrier for holes": {"bar": "missed, with too few cases, an error in a change of 0.43 eV, against a bar of 0.35 and 0.73 for predicting no change, and an error in a value of 0.58 eV, against a bar of 0.17", "least_change_taken_as_resolved": "0.75 eV"}}, "failed": {"barrier for electrons": "an error in a change of 0.83 eV, against a bar of 0.13 and 0.27 for predicting no change"}}, "warnings": "An alloy is one small ordered cell, the interfaces are undoped, and the atoms don't vibrate. Whether a layer could be grown, or would relax its strain, separate or take another structure, is untested. Each bulk layer keeps a centre of inversion, so a ferroelectric is calculated unpolarised. The superlattice's free planes can polarise. In five junctions with a titanate, barring their moves in the plane changed the r²SCAN line-up by up to 0.05 eV. Relaxed in the DFT code's r²SCAN, eleven alloys' lattice constants lay from 0.1% below to 0.8% above the interpolated ones, so an alloy's strains can be out by that much. Two B cations in equal amounts are in rock-salt order, whose gap may be far from a random alloy's. The layers share an AO plane at one interface and a BO₂ plane at the other, and the barriers are the mean of the two. Those planes leave no charge even where the cations' valences differ, so any electron gas is left out.", "definitions": "The barrier for electrons is the second layer's conduction edge less the first's, and that for holes is the first's valence edge less the second's. Of the four methods, the last is the result, and the only one that the check against measurements speaks of. The substrate only sets the lattice in the plane. Strain is positive under tension, against a lattice that in an alloy is interpolated linearly between calculated ones.", "barriers_from_the_first_layer_into_the_second_eV": {"r²SCAN": {"electrons": 1.769, "holes": 0.368}, "HSE06": {"electrons": 1.956, "holes": 0.584}, "dielectric-dependent hybrid": {"electrons": 2.144, "holes": 0.849}, "that hybrid with spin–orbit coupling": {"electrons": 2.167, "holes": 0.824}}, "calculated_alignment": "straddling (type I)", "layers": [{"material": "PbSnO₃", "is_an_ordered_model_of_an_alloy": false, "strains_along_the_cell_vectors_in_the_plane_percent": [-2.36, -2.36], "principal_strains_in_the_plane_percent": [-2.36, -2.36], "strain_along_the_growth_percent": 2.81, "mean_bonds_A": {"Sn–O": 2.055}, "mean_B_O_B_angles_degrees": {"in the plane": 156.4, "across the plane": 168.8}, "electronic_permittivity_r2scan": 5.57, "share_of_exact_exchange": 0.179, "orbitals_of_the_edges_r2scan": {"valence": {"O 2p": 0.75, "Pb 6s": 0.23, "Pb 6p": 0.009}, "conduction": {"O 2s": 0.136, "O 2p": 0.241, "Sn 5s": 0.581, "Pb 6s": 0.041}}, "gap_eV": {"r²SCAN": 2.398, "HSE06": 3.061, "dielectric-dependent hybrid": 3.206, "that hybrid with spin–orbit coupling": 3.19}, "structure_before_relaxing_A": {"symbols": ["O", "O", "O", "O", "O", "O", "O", "O", "O", "O", "O", "O", "Sn", "Sn", "Sn", "Sn", "Pb", "Pb", "Pb", "Pb"], "cell": [[5.623, 0.0, 0.0], [0.0, 5.623, 0.0], [0.0, 0.0, 8.261619]], "positions": [[1.265175, 1.546325, -0.206552], [4.076675, 1.265175, 0.206552], [1.546325, 4.357825, -0.206552], [4.357825, 4.076675, 0.206552], [0.281134, 0.0, 2.065405], [2.530366, 2.8115, 2.065405], [1.546325, 1.265175, 4.337362], [4.357825, 1.546325, 3.924257], [1.265175, 4.076675, 4.337362], [4.076675, 4.357825, 3.924257], [-0.281134, 0.0, 6.196214], [3.092634, 2.8115, 6.196214], [0.0, 0.0, 0.0], [2.8115, 2.8115, 0.0], [0.0, 0.0, 4.130809], [2.8115, 2.8115, 4.130809], [2.8115, 0.0, 2.065405], [0.0, 2.8115, 2.065405], [2.8115, 0.0, 6.196214], [0.0, 2.8115, 6.196214]]}, "structure_after_relaxing_A": {"symbols": ["O", "O", "O", "O", "O", "O", "O", "O", "O", "O", "O", "O", "Sn", "Sn", "Sn", "Sn", "Pb", "Pb", "Pb", "Pb"], "cell": [[5.623, 0.0, 0.0], [0.0, 5.623, 0.0], [0.0, -0.065453, 8.372626]], "positions": [[1.119011, 1.625643, 8.280438], [3.930511, 1.120404, 0.092188], [1.692489, 4.437143, 8.280438], [4.503989, 3.931904, 0.092188], [0.206102, -0.016363, 2.093157], [2.605398, 2.795137, 2.093157], [1.692489, 1.087678, 4.278501], [4.503989, 1.65837, 4.094125], [1.119011, 3.899178, 4.278501], [3.930511, 4.46987, 4.094125], [5.416898, -0.049089, 6.27947], [3.017602, 2.762411, 6.27947], [0.0, -0.0, 0.0], [2.8115, 2.8115, 0.0], [0.0, -0.032726, 4.186313], [2.8115, 2.778774, 4.186313], [2.750262, -0.016363, 2.093157], [0.061238, 2.795137, 2.093157], [2.872738, -0.049089, 6.27947], [-0.061238, 2.762411, 6.27947]]}}, {"material": "CaZrO₃", "is_an_ordered_model_of_an_alloy": false, "strains_along_the_cell_vectors_in_the_plane_percent": [-0.85, -0.85], "principal_strains_in_the_plane_percent": [-0.85, -0.85], "strain_along_the_growth_percent": 0.52, "mean_bonds_A": {"Zr–O": 2.093}, "mean_B_O_B_angles_degrees": {"in the plane": 145.2, "across the plane": 145.0}, "electronic_permittivity_r2scan": 4.26, "share_of_exact_exchange": 0.234, "orbitals_of_the_edges_r2scan": {"valence": {"O 2p": 0.988, "Zr 4p": 0.009}, "conduction": {"O 2p": 0.033, "Zr 4d": 0.966}}, "gap_eV": {"r²SCAN": 4.534, "HSE06": 5.602, "dielectric-dependent hybrid": 6.2, "that hybrid with spin–orbit coupling": 6.181}, "structure_before_relaxing_A": {"symbols": ["O", "O", "O", "O", "O", "O", "O", "O", "O", "O", "O", "O", "Zr", "Zr", "Zr", "Zr", "Ca", "Ca", "Ca", "Ca"], "cell": [[5.623, 0.0, 0.0], [0.0, 5.623, 0.0], [0.0, 0.0, 8.061007]], "positions": [[1.265175, 1.546325, -0.201525], [4.076675, 1.265175, 0.201525], [1.546325, 4.357825, -0.201525], [4.357825, 4.076675, 0.201525], [0.28115, 0.0, 2.015252], [2.53035, 2.8115, 2.015252], [1.265175, 1.546325, 4.232029], [4.076675, 1.265175, 3.828978], [1.546325, 4.357825, 4.232029], [4.357825, 4.076675, 3.828978], [-0.28115, 0.0, 6.045755], [3.09265, 2.8115, 6.045755], [0.0, 0.0, 0.0], [2.8115, 2.8115, 0.0], [0.0, 0.0, 4.030504], [2.8115, 2.8115, 4.030504], [2.8115, 0.0, 2.015252], [0.0, 2.8115, 2.015252], [2.8115, 0.0, 6.045755], [0.0, 2.8115, 6.045755]]}, "structure_after_relaxing_A": {"symbols": ["O", "O", "O", "O", "O", "O", "O", "O", "O", "O", "O", "O", "Zr", "Zr", "Zr", "Zr", "Ca", "Ca", "Ca", "Ca"], "cell": [[5.623, 0.0, 0.0], [0.0, 5.623, 0.0], [0.0, 0.0, 8.061498]], "positions": [[1.106643, 1.70245, 7.603652], [3.918143, 1.10905, 0.457845], [1.704857, 4.51395, 7.603652], [4.516357, 3.92055, 0.457845], [0.59369, 0.224474, 2.015374], [2.21781, 3.035974, 2.015374], [1.106643, 1.70245, 4.488594], [3.918143, 1.10905, 3.572904], [1.704857, 4.51395, 4.488594], [4.516357, 3.92055, 3.572904], [5.02931, -0.224474, 6.046123], [3.40519, 2.587026, 6.046123], [0.0, 0.0, -0.0], [2.8115, 2.8115, -0.0], [0.0, 0.0, 4.030749], [2.8115, 2.8115, 4.030749], [2.873126, -0.262581, 2.015374], [-0.061626, 2.548919, 2.015374], [2.749874, 0.262581, 6.046123], [0.061626, 3.074081, 6.046123]]}}], "superlattice": {"thicknesses_A": {"CaZrO₃": 22.2, "PbSnO₃": 27.2}, "atoms_held": [1, 3, 6, 8, 11, 14, 17, 20, 23, 26, 29, 31, 34, 36, 39, 42, 45, 48, 51, 53, 56, 59, 63, 66, 70, 73, 76, 79, 82, 85, 89, 92, 95, 98, 102, 105, 108, 111, 115, 118], "structure_before_relaxing_A": {"symbols": ["O", "O", "O", "O", "O", "O", "O", "O", "O", "O", "O", "O", "O", "O", "O", "O", "O", "O", "O", "O", "O", "O", "O", "O", "O", "O", "O", "O", "O", "O", "O", "O", "O", "Zr", "Zr", "Zr", "Zr", "Zr", "Zr", "Zr", "Zr", "Zr", "Zr", "Zr", "Ca", "Ca", "Ca", "Ca", "Ca", "Ca", "Ca", "Ca", "Ca", "Ca", "Ca", "O", "O", "O", "O", "O", "O", "O", "O", "O", "O", "O", "O", "O", "O", "O", "O", "O", "O", "O", "O", "O", "O", "O", "O", "O", "O", "O", "O", "O", "O", "O", "O", "O", "O", "O", "O", "O", "O", "O", "Sn", "Sn", "Sn", "Sn", "Sn", "Sn", "Sn", "Sn", "Sn", "Sn", "Sn", "Sn", "Sn", "Pb", "Pb", "Pb", "Pb", "Pb", "Pb", "Pb", "Pb", "Pb", "Pb", "Pb", "Pb", "Pb"], "cell": [[5.623, 0.0, 0.0], [0.0, 5.623, 0.0], [0.0, -0.212722, 49.380154]], "positions": [[1.106643, 1.489728, 48.922308], [1.106643, 1.70245, 7.603652], [1.106643, 1.70245, 15.66515], [3.918143, 1.10905, 8.519343], [3.918143, 1.10905, 16.580841], [1.704857, 4.301228, 48.922308], [1.704857, 4.51395, 7.603652], [1.704857, 4.51395, 15.66515], [4.516357, 3.92055, 8.519343], [4.516357, 3.92055, 16.580841], [0.59369, 0.224474, 2.015374], [0.59369, 0.224474, 10.076872], [0.59369, 0.224474, 18.13837], [2.21781, 3.035974, 2.015374], [2.21781, 3.035974, 10.076872], [2.21781, 3.035974, 18.13837], [1.106643, 1.70245, 4.488594], [1.106643, 1.70245, 12.550092], [1.106643, 1.70245, 20.61159], [3.918143, 1.10905, 3.572904], [3.918143, 1.10905, 11.634402], [3.918143, 1.10905, 19.6959], [1.704857, 4.51395, 4.488594], [1.704857, 4.51395, 12.550092], [1.704857, 4.51395, 20.61159], [4.516357, 3.92055, 3.572904], [4.516357, 3.92055, 11.634402], [4.516357, 3.92055, 19.6959], [5.02931, 5.398526, 6.046123], [5.02931, 5.398526, 14.107621], [3.40519, 2.587026, 6.046123], [3.40519, 2.587026, 14.107621], [3.40519, 2.587026, 22.169119], [0.0, 0.0, 0.0], [0.0, 0.0, 8.061498], [0.0, 0.0, 16.122996], [2.8115, 2.8115, 8.061498], [2.8115, 2.8115, 16.122996], [0.0, 0.0, 4.030749], [0.0, 0.0, 12.092247], [0.0, 0.0, 20.153745], [2.8115, 2.8115, 4.030749], [2.8115, 2.8115, 12.092247], [2.8115, 2.8115, 20.153745], [2.873126, 5.360419, 2.015374], [2.873126, 5.360419, 10.076872], [2.873126, 5.360419, 18.13837], [5.561374, 2.548919, 2.015374], [5.561374, 2.548919, 10.076872], [5.561374, 2.548919, 18.13837], [2.749874, 0.262581, 6.046123], [2.749874, 0.262581, 14.107621], [0.061626, 3.074081, 6.046123], [0.061626, 3.074081, 14.107621], [0.061626, 3.074081, 22.169119], [1.119011, 1.674732, 24.170088], [1.119011, 1.609279, 32.542714], [1.119011, 1.543826, 40.91534], [3.930511, 1.10404, 24.354464], [3.930511, 1.038587, 32.72709], [3.930511, 0.973134, 41.099716], [3.930511, 1.120404, 0.092188], [1.692489, 4.486232, 24.170088], [1.692489, 4.420779, 32.542714], [1.692489, 4.355326, 40.91534], [4.503989, 3.91554, 24.354464], [4.503989, 3.850087, 32.72709], [4.503989, 3.784634, 41.099716], [4.503989, 3.931904, 0.092188], [0.206102, -0.032727, 26.355433], [0.206102, -0.09818, 34.728059], [0.206102, -0.163633, 43.100685], [2.605398, 2.778773, 26.355433], [2.605398, 2.71332, 34.728059], [2.605398, 2.647867, 43.100685], [1.692489, 1.071314, 28.540777], [1.692489, 1.005861, 36.913403], [1.692489, 0.940408, 45.286029], [4.503989, 1.642006, 28.356401], [4.503989, 1.576553, 36.729027], [4.503989, 1.5111, 45.101653], [1.119011, 3.882814, 28.540777], [1.119011, 3.817361, 36.913403], [1.119011, 3.751908, 45.286029], [3.930511, 4.453506, 28.356401], [3.930511, 4.388053, 36.729027], [3.930511, 4.3226, 45.101653], [5.416898, 0.0, 22.16912], [5.416898, -0.065453, 30.541746], [5.416898, -0.130906, 38.914372], [5.416898, -0.196359, 47.286998], [3.017602, 2.746047, 30.541746], [3.017602, 2.680594, 38.914372], [3.017602, 2.615141, 47.286998], [0.0, -0.016364, 24.262276], [0.0, -0.081817, 32.634902], [0.0, -0.14727, 41.007528], [2.8115, 2.795136, 24.262276], [2.8115, 2.729683, 32.634902], [2.8115, 2.66423, 41.007528], [2.8115, 2.8115, -0.0], [0.0, -0.04909, 28.448589], [0.0, -0.114543, 36.821215], [0.0, -0.179996, 45.193841], [2.8115, 2.76241, 28.448589], [2.8115, 2.696957, 36.821215], [2.8115, 2.631504, 45.193841], [2.750262, -0.032727, 26.355433], [2.750262, -0.09818, 34.728059], [2.750262, -0.163633, 43.100685], [0.061238, 2.778773, 26.355433], [0.061238, 2.71332, 34.728059], [0.061238, 2.647867, 43.100685], [2.872738, 0.0, 22.16912], [2.872738, -0.065453, 30.541746], [2.872738, -0.130906, 38.914372], [2.872738, -0.196359, 47.286998], [5.561762, 2.746047, 30.541746], [5.561762, 2.680594, 38.914372], [5.561762, 2.615141, 47.286998]]}, "structure_after_relaxing_A": {"symbols": ["O", "O", "O", "O", "O", "O", "O", "O", "O", "O", "O", "O", "O", "O", "O", "O", "O", "O", "O", "O", "O", "O", "O", "O", "O", "O", "O", "O", "O", "O", "O", "O", "O", "Zr", "Zr", "Zr", "Zr", "Zr", "Zr", "Zr", "Zr", "Zr", "Zr", "Zr", "Ca", "Ca", "Ca", "Ca", "Ca", "Ca", "Ca", "Ca", "Ca", "Ca", "Ca", "O", "O", "O", "O", "O", "O", "O", "O", "O", "O", "O", "O", "O", "O", "O", "O", "O", "O", "O", "O", "O", "O", "O", "O", "O", "O", "O", "O", "O", "O", "O", "O", "O", "O", "O", "O", "O", "O", "O", "Sn", "Sn", "Sn", "Sn", "Sn", "Sn", "Sn", "Sn", "Sn", "Sn", "Sn", "Sn", "Sn", "Pb", "Pb", "Pb", "Pb", "Pb", "Pb", "Pb", "Pb", "Pb", "Pb", "Pb", "Pb", "Pb"], "cell": [[5.623, 0.0, 0.0], [0.0, 5.623, 0.0], [0.0, -0.212722, 49.380154]], "positions": [[1.056305, 1.564743, 49.177477], [1.106643, 1.70245, 7.603652], [1.110362, 1.69471, 15.646037], [3.918143, 1.10905, 8.519343], [3.906392, 1.098943, 16.576135], [1.72403, 4.334398, 49.145458], [1.704857, 4.51395, 7.603652], [1.697548, 4.508103, 15.672791], [4.516357, 3.92055, 8.519343], [4.513366, 3.921332, 16.597191], [0.517377, 0.204006, 2.01961], [0.59369, 0.224474, 10.076872], [0.581799, 0.251738, 18.133431], [2.257946, 3.027762, 2.030295], [2.21781, 3.035974, 10.076872], [2.224878, 3.003311, 18.134351], [1.107134, 1.687136, 4.484514], [1.106643, 1.70245, 12.550092], [0.980899, 1.833832, 20.559681], [3.879657, 1.076473, 3.580197], [3.918143, 1.10905, 11.634402], [3.928771, 1.151137, 19.694122], [1.687303, 4.501306, 4.484458], [1.704857, 4.51395, 12.550092], [1.757705, 4.589854, 20.383492], [4.539763, 3.888227, 3.583879], [4.516357, 3.92055, 11.634402], [4.477508, 3.973422, 19.758067], [5.014687, 5.395079, 6.051301], [5.02931, 5.398526, 14.107621], [3.408759, 2.58336, 6.047993], [3.40519, 2.587026, 14.107621], [3.248402, 2.847794, 22.228143], [0.017983, -0.005809, 0.021982], [0.0, 0.0, 8.061498], [-0.00805, 0.008329, 16.118029], [2.8115, 2.8115, 8.061498], [2.811047, 2.805967, 16.11934], [-0.029402, 0.001313, 4.048107], [0.0, 0.0, 12.092247], [0.020158, 0.01613, 20.124531], [2.81972, 2.814229, 4.038694], [2.8115, 2.8115, 12.092247], [2.764086, 2.779541, 20.143329], [2.824873, 5.383647, 1.96791], [2.873126, 5.360419, 10.076872], [2.863555, 5.340671, 18.159031], [5.572251, 2.568679, 1.969606], [5.561374, 2.548919, 10.076872], [5.546574, 2.57705, 18.18667], [2.733981, 0.264453, 6.03553], [2.749874, 0.262581, 14.107621], [0.065958, 3.072914, 6.037474], [0.061626, 3.074081, 14.107621], [-0.01193, 3.013313, 22.315839], [1.112018, 1.699248, 23.991769], [1.119011, 1.609279, 32.542714], [1.122981, 1.549279, 40.946627], [3.956632, 1.123457, 24.499472], [3.930511, 1.038587, 32.72709], [3.939183, 0.984737, 41.111081], [3.918783, 1.176534, 0.373911], [1.659857, 4.443765, 24.045774], [1.692489, 4.420779, 32.542714], [1.693501, 4.361173, 40.883542], [4.520642, 3.920653, 24.48005], [4.503989, 3.850087, 32.72709], [4.509293, 3.789035, 41.079512], [4.441257, 3.968419, 0.354112], [0.280425, -0.026981, 26.355368], [0.206102, -0.09818, 34.728059], [0.200431, -0.262053, 43.10011], [2.558302, 2.77285, 26.352563], [2.605398, 2.71332, 34.728059], [2.613094, 2.786205, 43.097586], [1.703578, 1.060922, 28.57059], [1.692489, 1.005861, 36.913403], [1.672577, 0.981753, 45.264578], [4.488267, 1.611298, 28.340184], [4.503989, 1.576553, 36.729027], [4.494275, 1.531643, 45.019609], [1.132363, 3.882239, 28.571867], [1.119011, 3.817361, 36.913403], [1.148348, 3.801949, 45.34536], [3.960689, 4.424189, 28.332934], [3.930511, 4.388053, 36.729027], [3.917464, 4.35013, 45.118257], [5.316493, -0.200673, 22.231401], [5.418661, -0.088734, 30.542878], [5.416898, -0.130906, 38.914372], [5.37678, -0.064606, 47.259661], [3.024725, 2.754402, 30.541873], [3.017602, 2.680594, 38.914372], [3.072565, 2.531974, 47.300969], [-0.001928, 0.003425, 24.272823], [0.0, -0.081817, 32.634902], [0.003175, -0.139273, 41.006065], [2.839672, 2.792536, 24.262336], [2.8115, 2.729683, 32.634902], [2.814091, 2.669209, 41.007764], [2.766308, 2.816246, 0.034642], [0.016875, -0.053756, 28.44911], [0.0, -0.114543, 36.821215], [-0.014685, -0.157818, 45.18945], [2.809083, 2.75327, 28.446132], [2.8115, 2.696957, 36.821215], [2.8189, 2.651697, 45.198242], [2.785415, -0.048549, 26.395978], [2.750262, -0.09818, 34.728059], [2.751265, -0.205085, 43.105115], [0.043446, 2.774479, 26.351084], [0.061238, 2.71332, 34.728059], [0.061287, 2.70629, 43.079063], [2.816371, 0.037908, 22.244957], [2.877334, -0.076672, 30.547511], [2.872738, -0.130906, 38.914372], [2.836577, -0.139094, 47.232473], [5.562866, 2.756102, 30.544261], [5.561762, 2.680594, 38.914372], [5.575202, 2.582495, 47.26867]]}}, "run_times": ["r²SCAN relaxation of a strained layer in the DFT code, 4 runs (20 atoms): 29 to 65 s each on 16 vCPUs (AMD EPYC, Intel Xeon).", "r²SCAN bands and permittivity of a strained layer in the DFT code, 2 runs (20 atoms): 83 to 110 s each on 16 vCPUs (Intel Xeon).", "r²SCAN, HSE06, dielectric-dependent hybrid and spin–orbit levels of a strained layer in the DFT code, 2 runs (20 atoms): 171 to 181 s each on 16 vCPUs (Intel Xeon).", "r²SCAN relaxation of the superlattice (120 atoms): 283 s on 16 vCPUs (Intel Xeon)."]}